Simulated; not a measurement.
{"formula": "NiPt3", "space_group": "I4/mmm", "property": "surface energy and work function", "of": {"face": "(1 0 1)", "termination": "half a plane of Ni, with Pt at 0.86 Å beneath it as cut"}, "method": {"name": "r²SCAN on a slab", "program": "dft", "known_error": "In our r²SCAN tests on four faces of Fe and Ni, work functions were 0.25 to 1.0 eV too low, and Fe's mean surface energy matched measurement; other magnets' are untested."}, "notes": ["The slab was started in the crystal's magnetic order, and no other was tried at the face.", "The surface stress is rough: in our test on one face of a metal, it went from 0.8 to 1.9 N/m with the mesh and the thickness.", "The moments are sizes, for each element's outermost atoms, however deep those lie. Each is within a sphere whose radius is about 0.4 of its atom's shortest bond, so a change in that bond at the face changes the value by that alone.", "The cut leaves half of one plane on each side, and a face that ends in a whole plane can have very different values.", "The cut breaks 36.1 Ni–Pt (2.72 to 2.73 Å) and 24.1 Pt–Pt (2.72 to 2.73 Å) bonds per nm², for the two new faces together.", "The slab is bare and stoichiometric. A learned potential (PET-OMat) chose its cut and starting positions, from which r²SCAN relaxed it. A reconstruction may have been missed, and no other thickness was tried.", "The values leave out spin–orbit coupling.", "The remaining notes are on the crystal's structure and ground state.", "r²SCAN can give a metal moments that are too large, or that the real one lacks, and can choose the wrong order."], "values": {"surface_energy_J_per_m2": 1.92, "work_function_eV": 4.91, "tensile_surface_stress_averaged_over_directions_N_per_m": 1.4, "outer_atoms_move_out_from_slab_middle_A": {"Ni": -0.3}, "moment_within_spheres_of_topmost_atoms_μB": {"Ni": 1.13, "Pt": 0.23}, "their_moment_within_spheres_in_the_crystal_μB": {"Ni": 1.0, "Pt": 0.38}}, "structure": {"cell": {"a": 3.852, "c": 7.719}, "sites": [["Ni", "2a", 0, 0, 0], ["Pt", "2b", 0, 0, 0.5], ["Pt", "4d", 0, 0.5, 0.25]], "relaxed_in": "r²SCAN", "starting_structure": "a calculated one from the Alexandria database", "slab": {"atoms": 24, "thickness_A": 10.3, "surface_cell": {"a": 4.72, "b": 7.21, "gamma": 102.7}}}, "ground_state": {"method": "r²SCAN", "program": "dft", "energy_above_hull_meV_per_atom": 40, "magnetic_order": "ferromagnetic"}, "notes_on_the_results": {"notes": ["Another cut of this face gives 1.94 J/m², as the mean of its two sides.", "The remaining notes are on the crystal's structure and ground state.", "Another structure of this formula, one built by analogy with a form of CoPt₃, in space group R-3m, lies 36 meV per atom below the crystal."]}, "run_times": {"this_property": ["The learned potential PET-OMat, first guess at the structure, which DFT may not use (4 atoms): 10 s on 4 vCPUs (AMD EPYC).", "The learned potential PET-OMat, screening and relaxations of candidate slabs, 3 runs (at most 96 atoms): from 26 s (1 face) to 1.8 min (13 faces) on 16 vCPUs (AMD EPYC), summing to 3.0 min.", "r²SCAN relaxation in a fixed cell, 4 runs (spin-polarised, cell with vacuum): from 21 s (12 atoms, 100 k-points, 4 steps) to 1.9 min (24 atoms, 40 k-points, 5 steps) on 16 vCPUs (AMD EPYC), summing to 3.9 min.", "r²SCAN single point, 5 runs (spin-polarised): from 27 s (12 atoms, 225 k-points, cell with vacuum) to 2.5 min (24 atoms, 96 k-points, cell with vacuum) on 16 vCPUs (AMD EPYC), summing to 7.3 min.", "r²SCAN single point, 3 runs (4 atoms, spin-polarised): from 81 s (4,275 k-points) to 2.8 min (3,825 k-points) on 4 vCPUs (AMD EPYC), summing to 5.9 min.", "Together these used 4.2 vCPU-hours.", "These runs were for 4 cuts of its faces together."]}}